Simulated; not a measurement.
{"formula": "Hg2GeSiP4", "space_group": "I-4", "property": "lattice thermal conductivity", "of": {"temperature_K": 600}, "method": {"name": "the phonons' Boltzmann equation with three-phonon, four-phonon and isotope scattering, and wave-like tunnelling between branches, on forces from r²SCAN", "program": "The DFT code, phono3py 4.13 and FourPhonon 1.3, with our own scripts for the force constants", "known_error": "In our test of r²SCAN near 300 K on 44 crystals that are bonded in three dimensions, it lay typically 13% above single crystals' measured values and 50% above polycrystals', and one in ten was off by a factor of 2."}, "notes": ["Ge and Si are ordered here on sites with like surroundings, over which a real sample may mix them at random. The conductivity is the ordered model's. Scattering by disorder is left out, so the disordered alloy's may be several times lower, above all where it mixes unlike masses.", "The conductivity is a mean over directions, for the perfect lattice as it is at 0 K, whether or not that survives to this temperature.", "The force constants were fitted to the forces in 178 randomly displaced supercells, with Born charges found by perturbation theory with r²SCAN.", "The strongest bonds set the cubic forces' share, which says little of a loosely held atom.", "The carriers' medians are weighted by the heat that each mode carries, and that of the free path needn't be the product of the other two. These medians follow whichever modes still carry the heat, so more scattering can raise them.", "Branches are counted from the lowest at each wavevector.", "The phonons' mesh has 1,210 wavevectors, and a listed mode's share of the heat is that of all its equivalent wavevectors together. The modes nearest Γ also stand for the longer waves that the mesh misses, so their shares, and those of the lowest frequencies, depend on the mesh. The four-phonon rates are sampled at random, so the lifetime and share of a mode that is scattered mostly that way can be far off.", "Tunnelling between branches is in the conductivity, and is left out of the shares of the heat and of the medians.", "The grains' walls are taken to scatter every phonon. The values by axis within one grain have the bulk crystal's tunnelling.", "An element's sites are numbered in the order in which the structure lists them.", "Wavevectors q are in the reciprocal axes of the conventional cell.", "The values leave out spin–orbit coupling."], "caution": "Some of these results are doubtful; see the notes after them.", "structure": {"cell": {"a": 5.691, "c": 10.748}, "sites": [["Hg", "2a", 0, 0, 0], ["Hg", "2c", 0, 0.5, 0.25], ["Ge", "2b", 0, 0, 0.5], ["Si", "2d", 0, 0.5, 0.75], ["P", "8g", 0.2124, 0.2562, 0.628]], "relaxed_in": "r²SCAN", "starting_structure": "a calculated one from the Open Quantum Materials Database"}, "values": {"conductivity_W_per_m_K": 1.1, "conductivity_by_axis_W_per_m_K": {"a": 1.2, "b": 1.2, "c": 1.1}, "isotopically_pure_conductivity_W_per_m_K": 1.1, "conductivity_in_100_nm_grains_W_per_m_K": 0.78, "conductivity_by_axis_within_one_100_nm_grain_W_per_m_K": {"a": 0.82, "b": 0.82, "c": 0.72}, "frequency_below_which_heat_is_carried_in_100_nm_grains_cm-1": {"50%": 43, "90%": 144}, "percent_of_heat_by_the_lowest_three_branches_in_100_nm_grains": 51, "lattice_thermal_diffusivity_mm2_per_s": 0.62, "isochoric_heat_capacity_MJ_per_m3_K": 1.84, "heat_carriers": {"median_free_path_nm": 38, "median_speed_km_per_s": 2.0, "median_lifetime_ps": 14, "percent_of_heat_capacity_that_carries_half_the_heat": 0.25}, "frequency_below_which_heat_is_carried_cm-1": {"50%": 28, "90%": 136}, "percent_of_heat_by_frequency_cm-1": {"0 to 25": 46, "25 to 50": 23, "50 to 75": 10, "75 to 100": 2, "100 to 125": 5, "125 to 150": 8, "150 to 175": 0, "175 to 200": 1, "200 to 225": 1, "over 225": 5}, "percent_of_heat_by_branch": {"1": 25, "2": 25, "3": 17, "4": 3, "5": 5, "6": 4, "7 to 24": 21}, "modes_that_carry_the_most_heat": [{"branch": 3, "at": "q = (1/11, 0, 0)", "equivalent_wavevectors": 4, "frequency_cm-1": 23, "speed_km_per_s": 4.2, "lifetime_ps": 34, "percent_of_heat": 7.8}, {"branch": 2, "at": "q = (1/11, 0, 0)", "equivalent_wavevectors": 4, "frequency_cm-1": 16, "speed_km_per_s": 2.7, "lifetime_ps": 80, "percent_of_heat": 7.6}, {"branch": 1, "at": "q = (1/11, 0, 1/5)", "equivalent_wavevectors": 8, "frequency_cm-1": 16, "speed_km_per_s": 1.8, "lifetime_ps": 73, "percent_of_heat": 6.0}, {"branch": 1, "at": "q = (1/11, 1/11, 0)", "equivalent_wavevectors": 4, "frequency_cm-1": 16, "speed_km_per_s": 2.0, "lifetime_ps": 88, "percent_of_heat": 4.1}, {"branch": 2, "at": "q = (0, 0, 1/5)", "equivalent_wavevectors": 2, "frequency_cm-1": 18, "speed_km_per_s": 2.6, "lifetime_ps": 63, "percent_of_heat": 3.4}, {"branch": 1, "at": "q = (0, 0, 1/5)", "equivalent_wavevectors": 2, "frequency_cm-1": 18, "speed_km_per_s": 2.6, "lifetime_ps": 63, "percent_of_heat": 3.4}, {"branch": 3, "at": "q = (1/11, 0, 1/5)", "equivalent_wavevectors": 8, "frequency_cm-1": 35, "speed_km_per_s": 3.0, "lifetime_ps": 14, "percent_of_heat": 3.1}, {"branch": 2, "at": "q = (1/11, 1/11, 1/5)", "equivalent_wavevectors": 8, "frequency_cm-1": 23, "speed_km_per_s": 2.0, "lifetime_ps": 34, "percent_of_heat": 2.8}], "heat_capacity_weighted_anharmonic_linewidth_percent_of_frequency": 3.0, "that_linewidth_without_four_phonon_scattering_percent": 2.0, "cubic_forces_at_classical_thermal_displacements_percent_of_harmonic": 25, "four_phonon_percent_of_heat_carrying_phonons_scattering": 33, "tunnelling_percent_of_conductivity": 9}, "ground_state": {"method": "r²SCAN", "program": "dft", "energy_above_hull_meV_per_atom": 4, "magnetic_order": "none"}, "notes_on_the_results": {"notes": ["The conductivity would be 71% higher without four-phonon scattering, and unchanged in the relaxation-time approximation. The rise without four-phonon scattering is more than those collisions' share suggests, partly since it rests on modes with little other scattering, which are sampled coarsely.", "Our own correction for the longest sound waves, which phono3py's mesh samples poorly, gives 17% of the conductivity.", "Tunnelling isn't calculated again for the mean values without four-phonon scattering, with one isotope of each element and in grains, but is held at 0.10 W/(m K).", "By the fitted force constants, the lowest optical mode at Γ is 42 cm⁻¹, moving the atoms mostly perpendicular to c, with 89% of its kinetic energy on Hg (47% on Hg2 and 43% on Hg1); and the lowest mode of the waves that double the cell, at the zone-boundary point q = (0, 0, 1), is 35 cm⁻¹, moving the atoms mostly perpendicular to c, with 93% of its kinetic energy on Hg (48% on Hg2 and 45% on Hg1). Under 40 cm⁻¹ the fit can be off by tens of cm⁻¹, and can hide a weak instability.", "A separate calculation of its harmonic spectrum, by frozen waves, found no imaginary mode at its own wavevectors.", "The remaining notes are on the crystal's structure and ground state.", "Without spin–orbit coupling, a narrow gap in r²SCAN of a compound of Sb, Te, Hg or Tl can be too wide as well as too narrow."]}, "run_times": {"this_property": ["Drawing of randomly displaced supercells: 1 s on 4 vCPUs (AMD EPYC).", "r²SCAN single point, 66 runs: from 7 s (40 atoms, 2×2×2 k-mesh) to 17 s (40 atoms, 12 k-points) on 16 vCPUs (AMD EPYC), summing to 11 min.", "r²SCAN single point, 116 runs: from 12 s (24 atoms, 12 k-points) to 35 s (32 atoms, 12 k-points) on 4 vCPUs (AMD EPYC), summing to 42 min.", "r²SCAN DFPT permittivity and Born charges with their ground state (8 atoms, 128 k-points, 432-point k-mesh for the density and further k-points of its own for the field's response): 77 s on 16 vCPUs (AMD EPYC).", "phono3py and FourPhonon, phonon Boltzmann transport with three-phonon scattering and randomly sampled four-phonon processes, after a fit of force constants to given forces (8 atoms, 1,210 three-phonon q-points): 2.5 min on 16 vCPUs (AMD EPYC).", "Together these used 6.8 vCPU-hours."]}}